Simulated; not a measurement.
{"material": "amorphous SiO₂/largely crystalline HfO₂ with an oxide layer of 75% Y and 25% B", "family": "dipole layers between amorphous silica and largely crystalline hafnia", "design": {"dopant": "Y", "codopant": "B", "share": 25}, "added_cations_1e14_per_cm2": {"B": 1.81, "Y": 5.44}, "method": "Learned potentials made this structure. NEP89 quenched the two films, and PET-MAD relaxed them, and then, with every mass set to 25 u, melted the middle of the stack at 5000 K, held it at 3200 K for 4.5 ps, cooled it to 1400 K in 9 ps and then to 100 K, and relaxed it. r²SCAN at 500 eV (PAW, Γ point, dipole correction) then relaxed it for up to 12 steps, towards 0.12 eV/Å. Atoms tagged 0 stayed where the potentials put them, and those tagged 2 moved as one body. The undoped stacks' and crystalline oxides' values were calculated beforehand in the DFT code, with the same PAW files. A threshold shift is the vacuum step of a blank, which is the same stack with a layer of HfO₂, less this stack's.", "check_against_measurements": "This method missed its check: for six elements, differences between mean shifts were 0.32 V off, where 0.25 was allowed and predicting no change gives 0.44. That supports a large change's direction, and not its size. The other quantities are unchecked. No measured shift was compared for B. Measured with Y alone, in other stacks: −0.14 V for 0.1 nm of its oxide, and −0.22 V for 0.7 nm (Zheng et al., IEEE Transactions on Electron Devices, 2022).", "limits": "There is no silicon channel, gate metal or fixed charge, and the layer was put at the interface by hand. The potentials have no explicit long-range electrostatics. PET-MAD's energies favour large dipoles more than r²SCAN's do, so it probably exaggerates differences between layers. The slab's free faces can set its gap. The melt's height is fixed by an assumed volume for each oxide, which the added thickness mostly repeats.", "note": "This is one small glass. Its step scatters from glass to glass by 0.6 to 1.2 V, depending on the layer, so only the mean of many is a prediction. A state's shares are as the DFT code divides it among the atoms, and another division would give other shares.", "zero_of_the_shifts": "The blank only adds HfO₂ to HfO₂, which should shift nothing, yet its vacuum step lies 0.26 ± 0.05 V from that of the stack with no layer, for an unknown cause. So the zero of these shifts is unsure by about that much, and those from the blank were mostly more negative than the measured ones.", "threshold_shift_of_all_cells_V": {"mean": -0.289, "standard_error": 0.069, "cells": 127, "mean_from_the_stack_with_no_layer": -0.021}, "r2SCAN": {"vacuum_step_hafnia_less_silica_eV": -1.304, "slab_gap_eV": 3.933, "highest_filled_state_shares": {"O": 0.96, "Si": 0.0, "Hf": 0.04, "B": 0.0, "Y": 0.0}, "lowest_empty_state_shares": {"O": 0.43, "Si": 0.0, "Hf": 0.54, "B": 0.0, "Y": 0.03}, "threshold_shift_V": -0.356, "largest_force_left_eV_per_angstrom": 0.096, "dopants": {"B": {"effective_coordination_number": 2.9, "oxygen_bond_angstrom": 1.377, "share_of_its_oxygens_on_Si": 0.17, "share_of_its_oxygens_on_Hf": 0.33}, "Y": {"effective_coordination_number": 5.31, "oxygen_bond_angstrom": 2.282, "share_of_its_oxygens_on_Si": 0.41, "share_of_its_oxygens_on_Hf": 0.56}}, "Si_O_Si_bridges": 43, "oxygens_on_one_Si": 10, "O_O_bonds": 0}, "structure_from_the_learned_potentials": {"cell_angstrom": [10.5, 10.5, 29.0], "elements": "O O O O O O Si O O O O Si O Si O O O O O O Si Si O O O Si O O Si Si O O Si O O O Si Si O O O Si O Si O Si O O O O O Si Si Si O O Si Si O Si O Si O Si O O O Si O O O Si O Hf Hf O O Hf O Hf Hf O O Hf O O Hf O O O O O Hf Hf Hf O O O O O O Hf O Hf O O O Hf O Hf O Hf Hf Hf O O Hf O O O O O O Hf O O O O O O O O Hf O O O Hf Hf O O Hf Hf O O O B O O Y O Y Y O Y O O Y O Y B O O O O", "tags": "01110010100100101010101110010100001011001011010001100111001001001101110112221122112222222111111122212222122211122111112121111222112112212122211111111111111111111111", "positions_angstrom": [[5.513, 0.102, 5.49], [9.745, 0.658, 9.832], [9.924, 3.959, 12.706], [6.179, 7.174, 10.356], [1.048, 9.253, 6.253], [4.401, 6.578, 8.378], [4.337, 3.591, 9.678], [0.268, 1.223, 5.449], [6.552, 9.029, 12.155], [9.171, 1.807, 7.435], [7.974, 6.078, 5.321], [4.389, 1.787, 12.132], [6.774, 4.021, 6.299], [9.333, 6.546, 8.062], [8.245, 0.518, 11.984], [2.059, 8.61, 8.567], [9.629, 8.885, 11.24], [5.366, 3.629, 8.38], [9.533, 6.741, 9.669], [2.837, 3.448, 8.94], [5.076, 7.699, 9.328], [8.251, 4.642, 6.099], [4.336, 4.727, 10.804], [4.871, 7.054, 12.728], [2.55, 4.003, 16.47], [6.03, 10.327, 8.504], [4.247, 4.987, 6.336], [6.467, 0.142, 10.025], [10.263, 1.562, 8.587], [2.368, 8.69, 10.106], [8.074, 7.434, 7.508], [4.642, 2.486, 6.082], [9.298, 1.867, 5.815], [9.106, 3.44, 5.377], [0.292, 0.583, 12.334], [2.879, 0.58, 5.989], [6.71, 0.017, 11.633], [0.571, 4.981, 12.262], [4.71, 0.629, 7.963], [7.489, 8.835, 5.394], [4.498, 2.192, 10.566], [4.408, 0.924, 6.373], [1.392, 7.622, 10.831], [1.8, 0.805, 11.656], [7.22, 0.104, 7.45], [6.662, 8.022, 16.377], [5.75, 8.758, 8.267], [9.016, 5.047, 7.488], [2.831, 7.26, 6.433], [1.729, 2.296, 11.082], [1.894, 10.158, 10.551], [1.318, 0.357, 6.369], [1.547, 7.996, 7.16], [1.545, 3.417, 9.923], [7.347, 1.619, 18.424], [1.256, 4.761, 10.808], [7.268, 7.373, 6.074], [4.265, 6.544, 6.756], [7.439, 6.572, 12.572], [5.257, 3.793, 6.768], [1.049, 0.831, 7.906], [6.227, 7.432, 11.986], [5.643, 7.14, 6.114], [7.098, 10.354, 5.838], [5.767, 1.013, 12.471], [3.942, 8.432, 10.273], [0.276, 7.023, 7.442], [9.615, 0.001, 11.299], [5.171, 0.141, 17.476], [0.216, 3.026, 9.111], [8.124, 0.929, 5.177], [10.279, 7.432, 10.931], [0.388, 9.213, 17.756], [0.46, 1.909, 23.393], [0.461, 7.164, 23.391], [5.713, 3.062, 23.814], [9.169, 2.093, 16.329], [3.953, 7.002, 19.724], [9.214, 8.313, 23.816], [9.211, 9.749, 22.287], [9.528, 3.808, 17.301], [9.186, 9.669, 20.145], [2.206, 8.311, 23.817], [7.46, 7.165, 23.396], [7.46, 0.659, 21.806], [3.96, 0.659, 21.804], [2.211, 4.498, 22.294], [5.711, 8.313, 23.823], [9.211, 5.871, 23.764], [6.032, 4.537, 20.125], [6.125, 2.166, 15.31], [0.567, 2.854, 18.131], [6.038, 2.995, 18.805], [4.464, 5.344, 16.495], [7.653, 5.727, 19.652], [9.301, 4.582, 20.133], [7.464, 3.386, 21.999], [3.961, 5.911, 21.809], [0.464, 5.902, 21.811], [5.416, 4.439, 14.895], [0.462, 3.376, 22.002], [3.96, 7.162, 23.395], [5.708, 0.621, 23.761], [2.21, 9.746, 22.286], [3.16, 0.721, 12.502], [0.46, 8.626, 21.993], [2.213, 5.869, 23.765], [5.712, 4.502, 22.29], [0.141, 7.152, 15.262], [2.759, 3.239, 18.428], [10.122, 4.35, 15.408], [5.71, 9.75, 22.292], [9.214, 4.5, 22.293], [7.336, 9.006, 19.625], [5.745, 9.988, 20.155], [1.775, 7.2, 19.817], [1.332, 5.538, 15.6], [3.744, 5.601, 18.41], [2.209, 3.058, 23.822], [5.736, 6.849, 16.873], [3.961, 3.384, 22.005], [7.671, 3.761, 14.409], [2.091, 9.946, 20.126], [3.899, 0.132, 19.253], [2.032, 4.333, 20.045], [9.21, 0.619, 23.76], [3.962, 8.633, 22.006], [0.46, 0.652, 21.808], [5.897, 9.294, 15.69], [4.333, 2.198, 19.515], [7.46, 5.912, 21.812], [1.281, 1.778, 15.071], [0.51, 5.595, 19.633], [9.211, 3.061, 23.819], [5.709, 5.871, 23.764], [2.631, 1.253, 17.901], [7.461, 1.915, 23.389], [0.5, 8.81, 19.69], [7.46, 8.633, 22.005], [2.209, 0.616, 23.758], [3.96, 1.911, 23.39], [9.597, 8.366, 16.405], [7.68, 4.507, 17.989], [3.912, 8.632, 18.772], [3.814, 0.006, 15.502], [6.427, 3.428, 14.853], [1.676, 5.114, 13.458], [0.375, 5.504, 17.602], [0.624, 0.923, 16.924], [9.336, 7.134, 19.416], [8.628, 5.731, 13.983], [9.878, 2.376, 14.189], [7.921, 7.403, 15.54], [3.967, 5.203, 12.918], [7.603, 8.821, 17.572], [6.289, 7.287, 19.704], [7.35, 0.734, 16.506], [10.204, 6.407, 12.213], [3.569, 2.118, 15.29], [4.824, 10.11, 16.251], [9.356, 10.117, 15.694], [4.754, 3.418, 17.338], [3.194, 6.228, 15.293], [4.074, 2.942, 13.21]]}, "structure_after_r2SCAN": {"cell_angstrom": [10.5, 10.5, 29.0], "elements": "O O O O O O Si O O O O Si O Si O O O O O O Si Si O O O Si O O Si Si O O Si O O O Si Si O O O Si O Si O Si O O O O O Si Si Si O O Si Si O Si O Si O Si O O O Si O O O Si O Hf Hf O O Hf O Hf Hf O O Hf O O Hf O O O O O Hf Hf Hf O O O O O O Hf O Hf O O O Hf O Hf O Hf Hf Hf O O Hf O O O O O O Hf O O O O O O O O Hf O O O Hf Hf O O Hf Hf O O O B O O Y O Y Y O Y O O Y O Y B O O O O", "tags": "01110010100100101010101110010100001011001011010001100111001001001101110112221122112222222111111122212222122211122111112121111222112112212122211111111111111111111111", "positions_angstrom": [[5.513, 0.102, 5.49], [9.764, 0.639, 9.821], [10.031, 3.892, 12.596], [6.231, 7.134, 10.294], [1.048, 9.253, 6.253], [4.401, 6.578, 8.378], [4.341, 3.572, 9.66], [0.268, 1.223, 5.449], [6.699, 8.956, 12.1], [9.171, 1.807, 7.435], [7.974, 6.078, 5.321], [4.457, 1.758, 12.089], [6.774, 4.021, 6.299], [9.333, 6.546, 8.062], [8.295, 0.486, 11.974], [2.059, 8.61, 8.567], [9.685, 8.861, 11.222], [5.366, 3.629, 8.38], [9.553, 6.727, 9.665], [2.837, 3.448, 8.94], [5.099, 7.686, 9.318], [8.251, 4.642, 6.099], [4.371, 4.715, 10.766], [5.006, 7.017, 12.698], [2.787, 3.927, 16.256], [6.03, 10.327, 8.504], [4.247, 4.987, 6.336], [6.506, 0.126, 10.011], [10.263, 1.562, 8.587], [2.406, 8.676, 10.098], [8.074, 7.434, 7.508], [4.642, 2.486, 6.082], [9.298, 1.867, 5.815], [9.106, 3.44, 5.377], [0.339, 0.562, 12.304], [2.879, 0.58, 5.989], [6.775, -0.042, 11.605], [0.648, 4.948, 12.177], [4.71, 0.629, 7.963], [7.489, 8.835, 5.394], [4.529, 2.167, 10.527], [4.408, 0.924, 6.373], [1.439, 7.605, 10.823], [1.847, 0.8, 11.637], [7.22, 0.104, 7.45], [6.881, 7.93, 16.157], [5.75, 8.758, 8.267], [9.016, 5.047, 7.488], [2.831, 7.26, 6.433], [1.746, 2.29, 11.063], [1.956, 10.152, 10.542], [1.318, 0.357, 6.369], [1.547, 7.996, 7.16], [1.546, 3.402, 9.896], [7.492, 1.49, 18.215], [1.294, 4.78, 10.71], [7.268, 7.373, 6.074], [4.265, 6.544, 6.756], [7.551, 6.456, 12.433], [5.257, 3.793, 6.768], [1.049, 0.831, 7.906], [6.345, 7.365, 11.92], [5.643, 7.14, 6.114], [7.098, 10.354, 5.838], [5.798, 0.925, 12.427], [3.979, 8.423, 10.272], [0.276, 7.023, 7.442], [9.66, -0.029, 11.281], [5.372, 0.045, 17.161], [0.201, 3.023, 9.11], [8.124, 0.929, 5.177], [10.327, 7.405, 10.917], [0.564, 9.171, 17.488], [0.716, 1.891, 23.121], [0.717, 7.146, 23.119], [5.969, 3.044, 23.542], [9.382, 2.001, 16.239], [4.218, 6.955, 19.469], [9.47, 8.296, 23.544], [9.467, 9.731, 22.015], [9.774, 3.726, 17.179], [9.442, 9.639, 19.883], [2.461, 8.293, 23.545], [7.716, 7.147, 23.124], [7.716, 0.642, 21.534], [4.216, 0.642, 21.532], [2.467, 4.48, 22.022], [5.967, 8.295, 23.551], [9.467, 5.853, 23.492], [6.258, 4.51, 19.875], [6.238, 2.063, 15.148], [0.846, 2.774, 17.97], [6.266, 2.938, 18.587], [4.695, 5.269, 16.277], [7.883, 5.697, 19.384], [9.546, 4.55, 19.854], [7.72, 3.368, 21.727], [4.216, 5.893, 21.537], [0.72, 5.884, 21.539], [5.756, 4.417, 14.726], [0.718, 3.359, 21.73], [4.216, 7.144, 23.123], [5.964, 0.604, 23.489], [2.465, 9.729, 22.014], [3.201, 0.74, 12.49], [0.716, 8.608, 21.721], [2.469, 5.851, 23.493], [5.968, 4.484, 22.018], [0.372, 7.088, 15.083], [2.992, 3.207, 18.21], [10.28, 4.267, 15.277], [5.966, 9.732, 22.02], [9.47, 4.482, 22.021], [7.588, 8.977, 19.38], [5.985, 9.95, 19.873], [2.022, 7.192, 19.566], [1.514, 5.461, 15.423], [3.95, 5.552, 18.177], [2.464, 3.041, 23.55], [5.975, 6.766, 16.715], [4.217, 3.367, 21.733], [7.886, 3.489, 14.19], [2.328, 9.949, 19.815], [4.149, 0.072, 18.933], [2.274, 4.328, 19.814], [9.465, 0.601, 23.488], [4.217, 8.615, 21.734], [0.716, 0.634, 21.536], [6.102, 9.155, 15.422], [4.549, 2.14, 19.271], [7.715, 5.894, 21.54], [1.442, 1.687, 14.913], [0.76, 5.592, 19.404], [9.467, 3.043, 23.547], [5.965, 5.853, 23.492], [2.916, 1.226, 17.547], [7.717, 1.898, 23.117], [0.75, 8.79, 19.421], [7.716, 8.615, 21.733], [2.465, 0.599, 23.486], [4.216, 1.894, 23.118], [9.8, 8.347, 16.11], [7.898, 4.419, 17.764], [4.14, 8.573, 18.5], [3.968, -0.211, 15.236], [6.624, 3.292, 14.672], [1.788, 5.041, 13.328], [0.636, 5.418, 17.402], [0.834, 0.86, 16.764], [9.541, 7.098, 19.152], [8.686, 5.548, 13.852], [10.004, 2.265, 14.057], [8.138, 7.3, 15.333], [4.088, 5.172, 12.868], [7.818, 8.781, 17.315], [6.52, 7.261, 19.47], [7.531, 0.644, 16.277], [10.274, 6.365, 12.184], [3.708, 1.926, 15.199], [5.012, 9.951, 15.955], [9.521, 10.074, 15.358], [4.993, 3.38, 17.138], [3.397, 6.13, 15.09], [4.218, 2.919, 13.172]]}, "run_times": ["melt and quench of 2 cells with the learned potential PET-MAD, 64 runs (164 atoms): 1,966 to 5,581 s each on 4 vCPUs (AMD EPYC, Intel Xeon).", "r²SCAN relaxation, 127 runs (164 atoms): 121 to 955 s each on 16 vCPUs (AMD EPYC, Intel Xeon).", "HSE06 single point, 4 runs (164 atoms): 541 to 671 s each on 16 vCPUs (AMD EPYC)."]}